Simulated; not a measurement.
{"material": "amorphous Si₅₂Al₂₄B₂₄ oxide", "family": "silicate glasses and oxynitrides", "design": {"base": "Si", "second": "Al", "second_percent": 24, "third": "B", "third_percent": 24, "fourth": null, "fourth_percent": 0, "nitrogen": 0}, "nominal_atomic_percent": {"Al": 8.7, "B": 8.7, "O": 63.77, "Si": 18.84}, "method": "One cell of this glass, which learned potentials quenched from the melt and DFT then relaxed. One cell's values scatter about the glass's. Springs kept the hot anions from pairing. So fast a quench leaves more disorder than a real glass has, and the composition may really crystallise or unmix. VASP then calculated the cells in r²SCAN+rVV10 at one k-point, without spin. A cell counts as relaxed if no force is over 0.15 eV/Å. A learned potential proposes how the ions follow a strain or a field, and directions in which it slides are pinned. That can leave one cell's modulus a fifth too high. The moduli are Voigt's averages, an upper bound. Neighbours are counted within 1.32 times the cation's usual distance to its three nearest anions, and their means are over the cations. The mean bond length averages each kind of bond's median. The formation energy is from the elements' crystals and molecules, whose runs had their own cutoff and k-meshes, with no correction. The electrons' responses are plain r²SCAN's. The spectrum is of independent electrons on a finer mesh, with the empty bands raised by HSE06's shift. Tauc's line is fitted where α is 30,000 to 200,000 per cm, and no gap is given where it ends well below the cells' lowest transitions. The index is at 633 nm, from ε∞ in a finite field, with that spectrum's dispersion.", "check_against_measurements": {"summary": "Against measurements on dense films and bulk glasses of oxides and oxynitrides, this method's mean error, and its root-mean-square error in a change, were: density 1% low and 5% (45 cases); Young's modulus 18% low and 21% (29 cases); index 1% high and 3% (34 cases); dielectric constant κ 3% low and 37% (76 cases); Tauc gap 13% low and 23% (31 cases, and 1 with no value). Over amorphous materials of all sorts, they were 1% high and 2% for 50 bond lengths, and 1% high and 13% for 53 coordination numbers. No formation energy or thermal conductivity was compared.", "properties": {"density": {"bar": "met", "least_change_taken_as_resolved": "12%"}, "Young's modulus": {"bar": "missed, with an error in a change of 21% (23% among films), against a bar of 11% and 64% for predicting no change", "least_change_taken_as_resolved": "26%"}, "refractive index": {"bar": "missed, with an error in a change of 4.1% among films, against a bar of 3.5% and 19% for predicting no change", "least_change_taken_as_resolved": "7%"}, "dielectric constant κ": {"bar": "missed, with an error in a change of 37% (45% among films), against a bar of 15% and 90% for predicting no change", "least_change_taken_as_resolved": "45%"}, "Tauc gap": {"bar": "missed, with an error in a change of 23%, against a bar of 9% and 39% for predicting no change", "least_change_taken_as_resolved": "26%"}, "mean bond length": {"bar": "missed, with an error in a change of 2.7% among films, against a bar of 2% and 22% for predicting no change", "least_change_taken_as_resolved": "4%"}, "mean coordination number": {"bar": "missed, with an error in a change of 13% (15% among films), against a bar of 10% and 69% for predicting no change", "least_change_taken_as_resolved": "17%"}}}, "atoms_in_the_cell": {"Al": 8, "B": 8, "O": 62, "Si": 19}, "density_g_per_cm3": 2.352, "youngs_modulus_gpa": 60.139, "mean_coordination": 3.829, "mean_bond_length_angstrom": 1.618, "formation_energy_ev_per_atom": -2.908, "static_dielectric_constant": 4.621, "refractive_index": 1.513, "tauc_gap_ev": 7.037, "bulk_modulus_gpa": 34.789, "shear_modulus_gpa": 24.812, "electronic_dielectric_constant": 2.264, "hse06_gap_between_levels_at_gamma_ev": 6.064, "failures": [], "structure_from_the_learned_potential": {"cubic_cell_side_angstrom": 10.906, "positions_angstrom": {"Al": [[7.392, 10.126, 2.499], [7.051, 1.067, 6.912], [3.342, 5.266, 10.151], [8.504, 10.288, 8.748], [3.33, 2.883, 8.914], [9.092, 5.817, 2.028], [9.482, 7.276, 9.981], [5.45, 2.514, 5.167]], "B": [[0.573, 2.35, 9.862], [4.135, 7.119, 3.226], [8.514, 1.223, 4.399], [1.02, 1.037, 0.712], [2.951, 1.022, 2.18], [8.723, 3.746, 3.873], [7.969, 4.769, 10.562], [7.469, 8.686, 0.088]], "O": [[10.605, 6.644, 2.047], [1.313, 2.562, 5.246], [10.636, 8.333, 0.102], [7.917, 9.62, 0.915], [2.303, 3.984, 3.261], [9.029, 2.44, 4.194], [1.164, 10.618, 0.341], [2.716, 0.433, 5.673], [3.99, 1.839, 2.437], [4.581, 4.449, 1.725], [6.631, 6.99, 5.245], [2.335, 5.025, 0.646], [0.067, 1.823, 0.118], [4.052, 8.757, 0.987], [6.056, 0.221, 2.268], [9.133, 9.591, 7.324], [1.293, 9.031, 9.132], [4.445, 6.067, 6.62], [4.247, 6.708, 10.174], [6.026, 7.916, 7.598], [6.07, 2.429, 0.945], [9.948, 9.393, 4.876], [1.905, 2.425, 9.71], [8.134, 4.533, 4.872], [8.178, 8.516, 9.759], [5.03, 9.224, 9.61], [3.775, 8.409, 3.564], [6.743, 10.474, 8.041], [1.856, 1.592, 1.605], [8.361, 3.732, 9.79], [5.373, 0.914, 5.99], [6.206, 2.49, 3.63], [4.437, 3.734, 10.143], [2.187, 6.899, 7.768], [2.981, 10.629, 2.53], [6.949, 5.416, 7.177], [9.964, 10.545, 9.666], [8.796, 0.257, 3.304], [0.582, 8.569, 6.689], [0.561, 0.402, 3.913], [2.154, 4.976, 5.858], [3.124, 6.288, 2.885], [10.629, 2.713, 8.865], [0.201, 0.306, 6.443], [7.994, 0.705, 5.494], [3.913, 3.226, 5.263], [9.055, 4.22, 2.668], [8.971, 3.74, 7.264], [5.411, 6.751, 3.076], [6.431, 7.828, 0.334], [1.715, 8.362, 1.904], [7.96, 6.749, 2.844], [3.004, 4.632, 8.418], [6.941, 8.973, 3.647], [8.862, 5.834, 0.049], [4.251, 9.927, 7.264], [6.718, 4.844, 0.176], [10.315, 9.38, 2.345], [10.565, 6.991, 8.683], [3.81, 1.628, 7.878], [8.268, 1.418, 8.312], [6.668, 2.92, 6.435]], "Si": [[2.435, 3.694, 4.858], [10.217, 10.318, 3.616], [9.059, 2.843, 8.604], [6.785, 7.397, 3.681], [5.512, 9.355, 8.093], [5.984, 6.623, 6.64], [7.708, 4.209, 6.397], [2.952, 5.654, 7.088], [0.304, 9.745, 10.196], [5.477, 3.85, 0.529], [0.904, 7.832, 8.074], [5.61, 1.718, 2.348], [4.902, 8.062, 10.732], [3.117, 9.077, 2.245], [10.39, 9.718, 6.393], [3.947, 0.513, 6.721], [1.206, 0.952, 5.335], [0.172, 8.103, 1.718], [3.035, 4.878, 2.104]]}}, "structure_relaxed_by_dft": {"cubic_cell_side_angstrom": 10.888, "positions_angstrom": {"Al": [[7.387, 10.112, 2.5], [7.036, 1.055, 6.899], [3.328, 5.253, 10.122], [8.485, 10.271, 8.737], [3.339, 2.873, 8.889], [9.075, 5.809, 2.01], [9.479, 7.265, 9.958], [5.438, 2.508, 5.16]], "B": [[0.582, 2.357, 9.847], [4.117, 7.101, 3.237], [8.501, 1.228, 4.39], [1.02, 1.051, 0.724], [2.947, 1.025, 2.207], [8.689, 3.739, 3.852], [7.959, 4.763, 10.536], [7.462, 8.662, 0.087]], "O": [[10.593, 6.626, 2.048], [1.31, 2.56, 5.253], [10.625, 8.319, 0.097], [7.906, 9.591, 0.922], [2.285, 3.968, 3.251], [9.029, 2.44, 4.181], [1.17, 10.617, 0.337], [2.705, 0.422, 5.653], [3.994, 1.838, 2.465], [4.561, 4.446, 1.715], [6.638, 6.979, 5.245], [2.313, 5.012, 0.631], [0.07, 1.842, 0.129], [4.072, 8.75, 1.022], [6.043, 0.212, 2.252], [9.117, 9.56, 7.321], [1.293, 9.03, 9.107], [4.444, 6.055, 6.589], [4.221, 6.702, 10.171], [6.013, 7.892, 7.608], [6.061, 2.429, 0.95], [9.92, 9.381, 4.86], [1.916, 2.428, 9.693], [8.091, 4.517, 4.855], [8.174, 8.499, 9.736], [5.01, 9.219, 9.608], [3.748, 8.388, 3.594], [6.723, 10.454, 8.033], [1.859, 1.603, 1.622], [8.35, 3.729, 9.764], [5.365, 0.901, 5.963], [6.221, 2.477, 3.634], [4.434, 3.726, 10.119], [2.205, 6.896, 7.764], [2.966, 10.616, 2.567], [6.937, 5.401, 7.179], [9.939, 10.539, 9.66], [8.775, 0.259, 3.285], [0.594, 8.556, 6.658], [0.552, 0.408, 3.906], [2.141, 4.987, 5.836], [3.11, 6.27, 2.88], [10.621, 2.713, 8.845], [0.186, 0.307, 6.435], [7.988, 0.709, 5.487], [3.906, 3.229, 5.245], [9.007, 4.213, 2.64], [8.965, 3.73, 7.239], [5.399, 6.742, 3.089], [6.422, 7.801, 0.321], [1.724, 8.35, 1.888], [7.947, 6.756, 2.819], [3.016, 4.619, 8.389], [6.935, 8.968, 3.657], [8.847, 5.835, 0.043], [4.239, 9.888, 7.238], [6.705, 4.839, 0.167], [10.306, 9.361, 2.336], [10.555, 6.983, 8.655], [3.814, 1.609, 7.857], [8.253, 1.41, 8.294], [6.647, 2.907, 6.436]], "Si": [[2.422, 3.695, 4.85], [10.194, 10.304, 3.599], [9.05, 2.835, 8.583], [6.78, 7.389, 3.681], [5.495, 9.335, 8.088], [5.981, 6.61, 6.635], [7.69, 4.196, 6.388], [2.951, 5.65, 7.067], [0.305, 9.74, 10.178], [5.467, 3.849, 0.526], [0.914, 7.824, 8.049], [5.613, 1.712, 2.352], [4.889, 8.05, 10.727], [3.116, 9.068, 2.267], [10.365, 9.695, 6.379], [3.941, 0.495, 6.695], [1.195, 0.95, 5.33], [0.181, 8.084, 1.711], [3.009, 4.865, 2.092]]}}, "run_times": ["melt and quench on the learned potential PET-MAD-S 1.6 (with VASP's single points, to correct its pressure), 6 runs (97 to 102 atoms): 5,698 to 8,266 s each on 4 vCPUs (AMD EPYC).", "r²SCAN+rVV10 relaxation in VASP, 6 runs (97 to 102 atoms): 271 to 1,022 s each on 16 vCPUs (AMD EPYC, Intel Xeon).", "r²SCAN response to a field in VASP, 4 runs (97 to 102 atoms): 1,502 to 1,947 s each on 16 vCPUs (AMD EPYC).", "r²SCAN response to a field in VASP (again, by damped steps, as the Born charges had missed their sum rule), 2 runs (102 atoms): 1,101 to 1,781 s each on 16 vCPUs (AMD EPYC, Intel Xeon).", "r²SCAN+rVV10 force constants in VASP, 4 runs (97 to 102 atoms): 395 to 648 s each on 16 vCPUs (AMD EPYC, Intel Xeon).", "r²SCAN+rVV10 elastic constants in VASP, 6 runs (97 to 102 atoms): 654 to 1,564 s each on 16 vCPUs (AMD EPYC, Intel Xeon).", "HSE06 levels in VASP, 4 runs (97 to 102 atoms): 77 to 169 s each on 16 vCPUs (AMD EPYC, Intel Xeon).", "r²SCAN optical spectrum in VASP, 4 runs (97 to 102 atoms): 360 to 585 s each on 16 vCPUs (AMD EPYC, Intel Xeon)."]}